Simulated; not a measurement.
{"formula": "HoRu2P2", "space_group": "I4/mmm", "property": "Bader charges", "method": {"name": "r²SCAN, with Bader's analysis of the density", "program": "our DFT code", "known_error": "In our tests on ten compounds of lanthanides with 4f in the core, our DFT code's charge on the lanthanide was 0.03 to 0.08 e higher than VASP's, and no other element's differed by more."}, "notes": ["A Bader charge is not an oxidation state: in a salt it's usually smaller, and in an alloy it also counts how the atoms share the space.", "Our own script averages the atoms' charges, and gives any maximum of the density on a bond between two like atoms of a non-metal or metalloid to those atoms.", "Electrons between the atoms, as in an electride, count as an atom's unless the density has a maximum there.", "The remaining notes are on the crystal's structure and ground state.", "Ho is calculated as trivalent, with its 4f electrons held in the core, so their moment and levels are left out. Its PAW file is pslibrary's, regenerated with an added f projector that was set by agreement with VASP."], "values": {"mean_charges_e": {"Ho": 1.68, "Ru": -0.33, "P": -0.51}, "mean_basin_volumes_Å3": {"Ho": 14.9, "Ru": 15.9, "P": 15.1}}, "structure": {"cell": {"a": 4.026, "c": 9.482}, "sites": [["Ho", "2a", 0, 0, 0], ["Ru", "4d", 0, 0.5, 0.25], ["P", "4e", 0, 0, 0.3752]], "relaxed_in": "r²SCAN", "starting_structure": "a calculated one from the Materials Project"}, "ground_state": {"method": "r²SCAN", "program": "our DFT code", "energy_above_hull_meV_per_atom": 0, "magnetic_order_without_4f_moments": "none"}, "run_times": {"this_property": ["Our DFT code, r²SCAN single point with Bader charges (5 atoms, 1,152 k-points): 16 s on 4 vCPUs (AMD EPYC)."]}}